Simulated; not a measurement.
{"formula": "RuSb2", "space_group": "Pnnm", "property": "sound speeds, the Debye temperature, and rough estimates of the thermal conductivity", "method": {"name": "Christoffel's equation for sound, starting from the crystal as relaxed in RPBE", "program": "dft", "run_in": "RPBE", "by_quantity": ["Debye temperature, longitudinal speed of sound, transverse speed of sound: RPBE, from the elastic constants"], "in_general": "The elastic constants, from strained cells in the ground state's own method, give the speeds and the Debye temperature. Cahill's model gives the conductivity of a glass, and Slack's formula a rough one for the crystal, with no scattering calculated and the anharmonicity guessed from Poisson's ratio. In our test on 51 measured crystals, with r²SCAN's elastic constants, Slack's was typically off by a factor of 2.6, either way. The ground state's own program gives the stresses. Our own scripts fit the elastic constants to them, and apply the published formulas."}, "values": {"longitudinal_sound_speed_of_a_polycrystal_in_km/s": 4.92, "shear_sound_speed_of_a_polycrystal_in_km/s": 2.95, "Debye_mean_of_the_sound_speeds_in_km/s": 3.22, "highest_sound_speed_in_any_direction_in_km/s": 5.57, "lowest_sound_speed_in_any_direction_in_km/s": 2.23, "acoustic_impedance_of_a_polycrystal_in_MRayl": 42.2, "Debye_temperature_from_the_elastic_constants_in_K": 341, "least_lattice_thermal_conductivity_at_300_K_by_Cahill's_model_in_W/(m_K)": 0.7, "lattice_thermal_conductivity_at_300_K_by_Slack's_formula_in_W/(m_K)": 22.4}, "structure": {"cell": {"a": 6.057, "b": 6.789, "c": 3.249}, "sites": [["Ru", "2a", 0, 0, 0], ["Sb", "4g", 0.1824, 0.3578, 0]], "relaxed_in": "RPBE", "starting_structure": "a measured one from the Crystallography Open Database"}, "notes_on_the_results": {"notes": ["Sound, from the elastic constants by the DFT code's RPBE: in a polycrystal 4.92 km/s lengthwise and 2.95 in shear, from a bulk modulus of 109 GPa, a shear modulus of 74.4 GPa and a density of 8.57 g/cm³. Its acoustic impedance is 42.2 MRayl.", "The three waves' speeds in km/s are 4.99, 3.52 and 3.14 along a; 5.47, 3.52 and 2.23 along b; 4.59, 3.14 and 2.23 along c. Over all directions they range from 2.23 to 5.57.", "Debye temperature: 341 K, from a mean speed of 3.22 km/s, which is over the single crystal's directions and weights the slowest waves most.", "Cahill's model gives 0.70 W/(m K) at 300 K for the conductivity that its lattice would have as a glass, which is roughly the least that it could have.", "Slack's formula gives 22 W/(m K) at 300 K, for 6 atoms in the primitive cell and a Grüneisen parameter of 1.37, which is only guessed from Poisson's ratio, 0.22. No scattering of phonons was calculated."]}, "run_times": {"this_calculation": ["RPBE relaxation in a fixed cell for the elastic constants, 6 runs (6 atoms, 2,310 k-points): from 32 s (4 steps) to 71 s (5 steps) on 16 vCPUs, summing to 4.6 min."]}}